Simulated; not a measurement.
{"formula": "V2Pt9Zn", "space_group": "P4/mmm", "property": "plasma frequency and Fermi velocity", "method": {"name": "r²SCAN", "program": "The DFT code and BoltzTraP2 26.3.1", "known_error": "In our tests on 28 metals, its plasma frequencies missed the measured ones by 13% in the median and were mostly too high, most of all in the magnets Fe and FeSn, at 1.7 and 2.6 times the measured."}, "notes": ["BoltzTraP2 interpolated the bands from 760 irreducible k-points. The sums over the Fermi surface are at 300 K, without spin–orbit coupling. The plasma frequency is Drude's, unscreened. All electrons are taken to have one mean free path λ, which isn't calculated. Correlations that make electrons heavier are left out.", "These are the figures of the magnetic order that is given, and can change much with that order.", "The remaining notes are on the crystal's structure and ground state.", "r²SCAN can give a metal moments that are too large, or that the real one lacks, and can choose the wrong order."], "structure": {"cell": {"a": 3.888, "c": 11.707}, "sites": [["V", "2g", 0, 0, 0.3278], ["Pt", "1c", 0.5, 0.5, 0], ["Pt", "2e", 0, 0.5, 0.5], ["Pt", "2h", 0.5, 0.5, 0.3344], ["Pt", "4i", 0, 0.5, 0.17], ["Zn", "1a", 0, 0, 0]], "relaxed_in": "r²SCAN", "starting_structure": "a calculated one from the Alexandria database"}, "values": {"plasma_frequency_eV": 3.79, "rms_fermi_velocity_1e5_m_per_s": 3.34, "resistivity_times_mean_free_path_1e-16_ohm_m2": 12.7, "lowest_plasma_frequency_eV": 2.6, "highest_plasma_frequency_eV": 4.27, "resistivity_times_mean_free_path_along_best_axis_1e-16_ohm_m2": 10.3, "resistivity_times_mean_free_path_along_worst_axis_1e-16_ohm_m2": 23.6}, "ground_state": {"method": "r²SCAN", "program": "dft", "energy_above_hull_meV_per_atom": 0, "magnetic_order": "antiferromagnetic"}, "notes_on_the_results": {"notes": ["The plasma frequency is 4.27 eV in the ab plane and 2.60 along c, with a root mean square of 3.79. On their own k-mesh, these sums have 0.73 states per eV and atom at the Fermi level.", "The resistivity times λ is 10.3 × 10⁻¹⁶ Ω m² in the ab plane and 23.6 along c, with a harmonic mean of 12.7."]}, "run_times": {"this_property": ["r²SCAN single point with band energies, 8 runs (12 atoms, 486 k-points, spin-polarised): from 27 s (bands at 56 k-points) to 1.8 min (bands at 320 k-points) on 16 vCPUs (AMD EPYC), summing to 8.7 min.", "BoltzTraP2, band interpolation and Boltzmann transport, 4 runs (12 atoms, 20 bands): from 5 s (56 irreducible k-points) to 10 s (760 irreducible k-points) on 4 vCPUs (Intel Xeon), summing to 27 s.", "Together these used 2.4 vCPU-hours."]}}